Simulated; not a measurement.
{"formula": "Cr3B7O13Br", "space_group": "F-43c", "property": "dielectric response", "method": {"name": "r²SCAN+U (U = 1 eV on Cr) finite displacements for the vibrations and the Born charges, by forces and Berry phases, and HSE06 perturbation theory for the electronic permittivity, at 0 K, in its magnetic order and averaged over that order's domains", "program": "dft", "known_error": "In our tests of this method on magnetic insulators in which HSE06 gave a value, most of them with a U, the electronic permittivity was typically 5% from the measured one (12 crystals, whose mean errors reached 10%), and the static one typically 7% (15, many measured at room temperature, whose mean errors reached 21%)."}, "notes": ["Perturbation theory here doesn't take r²SCAN with spin, so the electronic permittivity is HSE06's, on the same structure.", "The indices and the reflectance, at normal incidence, hold well below the gap and above the vibrations, and the polarisability is by Clausius and Mossotti's relation.", "Tensors have x along a and y in the plane of a and b, and a Born tensor is that of the atom at its site's listed position, with a row for each direction of the field. An element's sites are numbered in the structure's order.", "The listed frequencies are harmonic, at Γ and transverse, with each degenerate set given once. Stability away from Γ wasn't calculated.", "The static permittivity is for a cell that keeps its shape, so it leaves out any part from a piezoelectric strain.", "The remaining notes are on the crystal's structure and ground state.", "In our tests on oxides, the gap in r²SCAN with a U missed measured ones by 0.5 eV on average, and was about as often too wide as too narrow.", "r²SCAN+U can choose the wrong magnetic order, or give one to a crystal that really has none."], "caution": "The crystal's structure or ground state is in some doubt; see the notes after the results.", "values": {"static_permittivity": 9.2, "electronic_permittivity": 3.37, "ionic_permittivity": 5.84, "refractive_index": 1.83, "principal_refractive_indices": [1.835, 1.835, 1.835], "birefringence": 0.0, "reflectance_below_the_gap": 0.087, "electronic_polarisability_Å3_per_formula_unit": 23.6, "static_permittivity_tensor": [[9.2, 0, 0], [0, 9.2, 0], [0, 0, 9.2]], "electronic_permittivity_tensor": [[3.37, 0, 0], [0, 3.37, 0], [0, 0, 3.37]], "born_charges_e": [{"site": "Cr", "mean": 2.32, "tensor": [[2.25, 0, 0], [0, 2.36, 0], [0, 0, 2.36]]}, {"site": "B1", "mean": 2.49, "tensor": [[2.55, 0, 0], [0, 2.46, 0.08], [0, -0.08, 2.46]]}, {"site": "B2", "mean": 2.59, "tensor": [[2.59, 0.06, 0.05], [0.05, 2.59, 0.06], [0.06, 0.05, 2.59]]}, {"site": "O1", "mean": -2.09}, {"site": "O2", "mean": -1.78, "tensor": [[-1.3, -0.05, 0.46], [-0.04, -2.01, 0.01], [0.49, 0.08, -2.03]]}, {"site": "Br", "mean": -1.34}], "infrared_active_frequencies_cm-1": [91, 114, 195, 249, 275, 314, 375, 453, 502, 582, 623, 683, 810, 878, 956, 965, 1051, 1086, 1173], "permittivity_that_each_adds": [1.59, 0.01, 0.21, 0.56, 1.49, 0.03, 0.03, 0.26, 0.3, 0.01, 0.03, 0.0, 0.0, 0.16, 0.04, 0.84, 0.07, 0.0, 0.2], "other_optical_frequencies_cm-1": [96, 103, 169, 199, 220, 244, 280, 344, 354, 372, 385, 403, 420, 464, 476, 512, 564, 609, 627, 635, 642, 679, 719, 769, 818, 873, 895, 940, 956, 962, 976, 1057, 1059, 1138, 1150, 1181, 1225, 1240], "highest_polar_longitudinal_frequency_cm-1": 1250}, "structure": {"cell": {"a": 12.141}, "sites": [["Cr", "24c", 0, 0.25, 0.25], ["B", "24d", 0.25, 0, 0], ["B", "32e", 0.0799, 0.0799, 0.0799], ["O", "8a", 0, 0, 0], ["O", "96h", 0.0191, 0.0963, 0.1797], ["Br", "8b", 0.25, 0.25, 0.25]], "relaxed_in": "r²SCAN+U (U = 1 eV on Cr)", "starting_structure": "a measured one from the Crystallography Open Database"}, "ground_state": {"method": "r²SCAN+U", "program": "dft", "energy_above_hull_meV_per_atom": 0, "magnetic_order": "antiferromagnetic"}, "notes_on_the_results": {"notes": ["Of the 5.84 that the ions add to the mean permittivity, 1.59 comes from the vibration at 91 cm⁻¹ (kinetic energy 59% Br and 38% Cr), 1.49 from that at 275 cm⁻¹ (45% Cr, 37% O and 18% B) and 0.84 from that at 965 cm⁻¹ (66% B and 34% O). The polar vibrations' mean frequency, weighted by what each adds and taken over inverse squares, is 159 cm⁻¹.", "The lowest optical vibration's kinetic energy is 59% Br and 38% Cr, and the highest one's 74% B and 26% O.", "For comparison, the crystal was relaxed again and calculated wholly in PBEsol, with a U of 2.8 eV on Cr. Its volume there is 0.4% smaller. Its gap on the k-mesh is then 2.62 eV. That gives a mean electronic permittivity of 3.72 and a static one of 9.74, with the lowest vibration at 83 cm⁻¹. That relaxation, and any run in PBEsol with phonons or Berry phases, count in this record's times, but not in its values.", "The remaining notes are on the crystal's structure and ground state.", "The lowest calculated mixture of competing phases rests on the fitted energy of Cr, with which that metal's compounds are usually off by 0.1 eV for each of its atoms, and seldom by over 0.3. Alloys and other metal-rich compounds of Cr are left out in r²SCAN+U, and one of them might lower the mixture."]}, "run_times": {"this_property": ["r²SCAN+U finite-difference Γ-point phonons with their ground state (48 atoms, 4×4×4 k-mesh, spin-polarised): 81 min on 16 vCPUs (Intel Xeon).", "r²SCAN+U single point with Berry-phase polarisation, 49 runs (48 atoms, 4×4×4 k-mesh, spin-polarised): 26 s to 3.2 min each on 16 vCPUs, summing to 72 min.", "HSE06 single point (48 atoms, 2×2×2 k-mesh, spin-polarised): 3.0 min on 16 vCPUs (Intel Xeon).", "HSE06 DFPT permittivity and Born charges with their ground state (48 atoms, 2×2×2 k-mesh, further k-points of its own for the field's response, spin-polarised): 18 min on 32 vCPUs (Intel Xeon).", "PBEsol+U single point, 3 runs (48 atoms, spin-polarised): from 13 s (3×3×3 k-mesh) to 32 s (5×5×5 k-mesh) on 16 vCPUs (AMD EPYC), summing to 58 s.", "PBEsol+U search for the lowest filling of the orbitals (48 atoms, 2×2×2 k-mesh, spin-polarised, light settings): 20 s on 4 vCPUs (AMD EPYC).", "PBEsol+U relaxation (48 atoms, 3×3×3 k-mesh, spin-polarised, 6 steps): 25 s on 16 vCPUs (AMD EPYC).", "PBEsol+U single point with band energies, 2 runs (48 atoms, 5×5×5 k-mesh, spin-polarised): 64 s (bands at 43 k-points) and 65 s (bands at 33 k-points) on 16 vCPUs (AMD EPYC).", "PBEsol+U DFPT Γ-point phonons, permittivity and Born charges with their ground state (48 atoms, 4×4×4 k-mesh, further k-points of its own for the field's response, spin-polarised): 15 min on 16 vCPUs (Intel Xeon).", "Together these used 56 vCPU-hours."]}}